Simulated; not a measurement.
{"formula": "BaCu2SiSeS3", "space_group": "P1", "property": "infrared spectrum", "method": {"name": "r²SCAN, from the harmonic vibrations at Γ and the Born charges", "program": "dft", "known_error": "In our tests of r²SCAN on 200 measured infrared and Raman lines of 41 crystals, half of the frequencies were within 1.6% and nine in ten within 7%, soft ones worst, but no intensity was compared with a measurement."}, "notes": ["By symmetry, the optical modes are 21A, seen in both Raman and infrared spectra.", "Only a few kinds of bond are examined in naming a mode's motion, so it may also stretch others.", "The lines are at their harmonic, transverse frequencies. Stability away from Γ wasn't calculated. Intensities are areas, averaged over directions and for a mole of the formula as it's written. A relative one has the largest as 100. Only the main shares of the kinetic energy are given.", "The remaining notes are on the crystal's structure and ground state.", "r²SCAN puts Cu's and Ag's filled d levels too high, so such a compound's gap is typically 0.6 to 1.1 eV too narrow, and can close."], "caution": "Some of these results are doubtful; see the notes after them.", "values": {"infrared_active_lines": 21, "strongest_line_cm-1": 490, "its_intensity_km_per_mol": 539, "total_intensity_km_per_mol": 2054, "highest_polar_longitudinal_frequency_cm-1": 533, "lines": [{"frequency_cm-1": 42, "symmetry": "A", "relative_intensity": 1, "raman_active": true, "kinetic_energy": "Ba 41%, Cu 39%"}, {"frequency_cm-1": 47, "symmetry": "A", "relative_intensity": 2, "raman_active": true, "kinetic_energy": "Cu 42%, Ba 23%, Se 23%"}, {"frequency_cm-1": 68, "symmetry": "A", "relative_intensity": 0, "raman_active": true, "kinetic_energy": "Cu 82%"}, {"frequency_cm-1": 83, "symmetry": "A", "relative_intensity": 2, "raman_active": true, "kinetic_energy": "Cu 73%"}, {"frequency_cm-1": 85, "symmetry": "A", "relative_intensity": 1, "raman_active": true, "kinetic_energy": "Cu 62%, Ba 24%"}, {"frequency_cm-1": 100, "symmetry": "A", "relative_intensity": 17, "raman_active": true, "kinetic_energy": "Ba 50%, Se 17%"}, {"frequency_cm-1": 128, "symmetry": "A", "relative_intensity": 2, "raman_active": true, "kinetic_energy": "Cu 48%, S 21%, Se 15%"}, {"frequency_cm-1": 134, "symmetry": "A", "relative_intensity": 10, "raman_active": true, "kinetic_energy": "S 60%, Ba 18%, Se 15%"}, {"frequency_cm-1": 146, "symmetry": "A", "relative_intensity": 17, "raman_active": true, "kinetic_energy": "S 38%, Se 28%, Ba 19%"}, {"frequency_cm-1": 172, "symmetry": "A", "relative_intensity": 5, "raman_active": true, "kinetic_energy": "S 52%, Se 31%"}, {"frequency_cm-1": 177, "symmetry": "A", "relative_intensity": 14, "raman_active": true, "kinetic_energy": "S 58%, Cu 19%"}, {"frequency_cm-1": 200, "symmetry": "A", "relative_intensity": 3, "raman_active": true, "kinetic_energy": "Cu 44%, Se 39%, S 16%"}, {"frequency_cm-1": 203, "symmetry": "A", "relative_intensity": 0, "raman_active": true, "kinetic_energy": "S 53%, Si 22%"}, {"frequency_cm-1": 236, "symmetry": "A", "relative_intensity": 10, "raman_active": true, "kinetic_energy": "S 64%"}, {"frequency_cm-1": 277, "symmetry": "A", "relative_intensity": 4, "raman_active": true, "kinetic_energy": "S 87%", "motion": "stretches Cu–S"}, {"frequency_cm-1": 321, "symmetry": "A", "relative_intensity": 6, "raman_active": true, "kinetic_energy": "S 79%", "motion": "stretches Cu–S"}, {"frequency_cm-1": 332, "symmetry": "A", "relative_intensity": 21, "raman_active": true, "kinetic_energy": "S 73%", "motion": "stretches Cu–S"}, {"frequency_cm-1": 342, "symmetry": "A", "relative_intensity": 9, "raman_active": true, "kinetic_energy": "S 63%, Si 22%"}, {"frequency_cm-1": 451, "symmetry": "A", "relative_intensity": 60, "raman_active": true, "kinetic_energy": "Si 58%, S 38%", "motion": "stretches Si–S"}, {"frequency_cm-1": 490, "symmetry": "A", "relative_intensity": 100, "raman_active": true, "kinetic_energy": "Si 56%, S 44%", "motion": "stretches Si–S"}, {"frequency_cm-1": 509, "symmetry": "A", "relative_intensity": 93, "raman_active": true, "kinetic_energy": "Si 60%, S 40%", "motion": "stretches Si–S"}]}, "structure": {"cell": {"a": 6.054, "b": 6.127, "c": 6.465, "alpha": 62.36, "beta": 80.13, "gamma": 60.09}, "sites": [["Ba", "1a", 0, 0, 0], ["Cu", "1a", 0.2113, 0.6539, 0.5994], ["Cu", "1a", 0.763, 0.4903, 0.3891], ["Si", "1a", 0.4966, 0.017, 0.4874], ["Se", "1a", 0.5123, 0.6314, 0.8092], ["S", "1a", 0.1663, 0.3917, 0.4798], ["S", "1a", 0.4911, 0.9528, 0.1918], ["S", "1a", 0.8251, 0.0584, 0.5011]], "relaxed_in": "r²SCAN", "starting_structure": "a calculated one from the Open Quantum Materials Database"}, "ground_state": {"method": "r²SCAN", "program": "dft", "energy_above_hull_meV_per_atom": 36, "magnetic_order": "none"}, "notes_on_the_results": {"notes": ["The second strongest line, at 509 cm⁻¹, is 93% as strong as the strongest, so a small error could make them change places.", "The Born charges, as means over directions and each element's atoms, are 2.76 for Ba, 0.58 for Cu, 2.83 for Si, −1.70 for Se and −1.69 for S. A line's dipole needn't follow from the mean Born charges, since their principal values run from 2.17 to 3.24 for Ba, from 0.18 to 0.90 for Cu, from 2.05 to 3.26 for Si, from −2.07 to −1.22 for Se and from −2.53 to −0.94 for S.", "The remaining notes are on the crystal's structure and ground state.", "The crystal's relaxation moved far from the starting structure."]}, "run_times": {"this_property": ["r²SCAN DFPT Γ-point phonons, permittivity and Born charges with their ground state (8 atoms, 100 k-points, further k-points of its own for the field's response): 78 s on 16 vCPUs (Intel Xeon)."]}}